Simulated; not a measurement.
{"defect": "a dangling bond on Si, backed by one Ge, one O and one Si", "passivant": "OH", "place": "0.4 Å into the Si₀.₅Ge₀.₅ from interface 4, the lower (001) face of Si₀.₅Ge₀.₅ under SiO₂", "stack": "HfO₂/SiO₂ on Si₀.₅Ge₀.₅(001)", "series": ["one dangling bond's passivants (at H114, a dangling bond on Si, backed by one Ge, one O and one Si) in a stack of HfO₂/SiO₂ on Si₀.₅Ge₀.₅(001), by the passivant", "OH on the dangling bonds in a stack of HfO₂/SiO₂ on Si₀.₅Ge₀.₅(001)", "OH, at the dangling bond that H114 leaves in a stack of HfO₂/SiO₂ on Si(001), and in stacks of the same bonding, by the channel's share of Ge"], "model": "The clean cell has 289 atoms and is 10.9 × 10.9 Å in the plane. It repeats 16 Å of Si₀.₅Ge₀.₅, 6 Å of amorphous SiO₂, 10 Å of amorphous HfO₂ and 6 Å of amorphous SiO₂, with no vacuum. The cell is a periodic stack of 16 Å of Si₀.₅Ge₀.₅(001), at Si's r²SCAN lattice in the plane, and 10 Å of amorphous HfO₂, of about 9.5 g/cm³, with 6 Å of amorphous SiO₂ between them on each side. The alloy is ordered, and its outermost plane on each face is all Si. The channel's two faces have 24 Si–O and 4 Si–H bonds, and 2 Si–Si between their own atoms. The film has just enough oxygen to close every shell. The learned potentials NEP89 and PET-MAD melted the film and cooled it over about 160 ps, with restraints that kept the faces' chosen bonds, the layers and a small dipole, and kept it from crystallising. It was chosen from several such quenches for a clean gap and a weak field in the channel, in r²SCAN, as HfO₂/SiO₂ on Si(001), whose elements were then changed. r²SCAN made and undid 12 defects in it, to let it settle, and relaxed its atoms and its period. A real interface has many local structures, and this is only one model.", "method": "Plane-wave PAW DFT in our DFT code, with waves that fade out about a cutoff of 510 eV and end at 561, the one k-point (¼, ¼, ¼) and 0.01 eV of Gaussian smearing. The meta-GGA r²SCAN and the screened hybrid HSE06 each relaxed all the atoms, at a fixed lattice. The learned potential PET-MAD, which knows no charge, relaxed 10 starts of the bare defect and 50 with the passivant, and proposed their forms. Rough neutral single points, and then the relaxed states' orbitals, suggested which charges could be stable with the Fermi level between about -1.6 and 2.5 eV on HSE06's scale below. No charge past ±4 was tried, nor past ±2 in a cell that differs from the clean one only by an O atom or an added H. r²SCAN relaxed the likeliest forms, and any that were built by rule, with the charge +1, 0 or −1 when bare and 0 with the passivant. In each charge that the passivated one held, it also relaxed any new form among the lowest two that another learned potential found from those forms and 32 or more distortions. For the passivated defect that search had two rounds, whose starts and forms are counted together, repeats included. The second had more and other distortions, and handed up to twice as many forms to r²SCAN. HSE06 relaxed the lowest of them, and further starts. Each charge's lowest state was then solved again with a free spin and a search for lower electronic states. A charge counts only if it stays at the defect, and its periodic images are removed by this study's own solution of Komsa and Pasquarello's model for layered dielectrics. The single points are only of the charges that HSE06 holds. So small a cell can't show a shallow level. A layer's band edges are calculated apart, in the same functional on a k-mesh, and lined up by the potential at its inner atoms. They are the bulk material's, and lack a thin layer's confinement, though a monolayer's are those of the lone sheet. A crystal's have r²SCAN's shift from spin–orbit coupling, which nothing else has, and a glass's lie in the tails of its bands. No energy has vibrations or temperature.", "known_errors": "Against 10 measured activation energies of H₂'s reaction with dangling bonds and of the H's loss, with zero-point terms, HSE06 was 0.35 eV off on average (16% of their size). That missed our marks, but beat predicting no change between like cases. The others' mean misses were: HISS 0.36 eV (17%), r²SCAN 0.39 eV (18%). At the Si and Ge of a channel, its barriers counted from H₂ in the gas were on average 0.33 eV too low (21%), and its energies to free an H atom 0.48 eV too high (18%). Some of the measured barriers count from H₂ dissolved in the oxide, which could move that first error by 0.1 eV (6%) either way. Those are all in Si, SiGe, SiC or SiO₂, and no other material's, passivant's or step's energy was checked. r²SCAN's anharmonic X–H stretches were on average 2.6% from 12 measured ones, some of them on free surfaces. That failed our check, as it did no better between like cases than predicting no change. Against 10 measured levels of dangling bonds at Si and SiC under SiO₂, HSE06 was 0.58 eV off on average (28% of the gap). That failed our check, as it did no better between like cases than predicting no change. On Si its +1/0 levels were on average 0.31 eV too low (28%), and its 0/−1 levels 0.13 eV too high (12%). On SiC those of a C adatom over a second-layer C, which may not be the measured centre, were 2.01 eV too high (62%). Against 46 measured levels of main-group defects in bulk crystals, placed in the middle of such stacks' channels, HSE06 gave a value for 43, and was 0.13 eV off on average (7% of the gap). That missed our marks, but beat predicting no change between like cases. Against 24 measured levels of transition metals placed likewise, HSE06 was 0.18 eV off on average (13% of the gap). That passed our check. Against 9 measured levels in insulators, which are less surely assigned, HSE06 gave a value for 7, and was 0.54 eV off on average (8% of the insulator's calculated gap), mostly too low. That missed our marks, but beat predicting no change between like cases. Against 36 measured valence offsets at insulators, HSE06 was 0.73 eV off on average (36% of their size), mostly too low. That missed our marks, but beat predicting no change between like cases. HSE06's isotropic hyperfine couplings were a median of 22% from 9 measured ones. That missed our marks, but beat predicting no change between like cases. This stack's HSE06 barrier for holes from amorphous HfO₂ into amorphous SiO₂, as a mean over its interfaces, is 0.54 eV (53%) under the median of 2 laboratories' measurements. This stack's HSE06 barrier for electrons from Si₀.₅Ge₀.₅ into amorphous SiO₂, as a mean over its interfaces, is 0.75 eV (24%) under one laboratory's measurement. A 4×4 k-mesh moved r²SCAN's formation energies of seven defects by up to 0.03 eV (about 1%) in a stack on Si that is 12 Å wide, and a Si vacancy's by 0.18 eV (about 5%) in one of 11 Å. The search for forms had one round unless the method says two, and it can miss a lower one, above all in a glass. After one round, a harder search put some charge over 0.1 eV lower in r²SCAN in 18 of 70 random defects, by 0.55 eV on average (19% of those formation energies) and up to 1.3. After two, a third round did so in 8 of 50 others, by 0.47 eV on average (23% of those formation energies) and up to 1.0. A state with fewer than two unpaired electrons had our DFT code's light search for lower electronic states, and its standard one lowered none of 180 such states. In 139 defects, VASP's r²SCAN levels on the same structures differed by 0.02 eV on average (0.8% of the first layer's HSE06 gap). In 73 cases drawn at random, a wider search from another seed found a passivated form over 0.1 eV lower in r²SCAN for 21, by up to 3.44 eV (74% of its binding energy). In 69 cases, VASP's r²SCAN binding energy on the same structures differed by 0.03 eV on average (0.5%).", "notes": ["The stack was built round an H atom at this site, so a larger passivant may have less room than one that was there as the insulator grew.", "In each charge the search preferred forms in which the passivant stays as a cap on that atom. One with other bonds can be lower.", "Bare: At a level outside the gap of Si₀.₅Ge₀.₅, one of the two charges would in time give its carrier to those bands. It stays at the defect here, since this thin cell's gap is wider or its own atoms hold it.", "With the passivant: No other charge was run, as no form had an orbital at the defect that could take one in that range. This cell can't show a shallow level.", "With the passivant: The defect may have further levels in its own layer's wider gap, since a charge whose orbital lies in the bands of Si₀.₅Ge₀.₅ can't be kept on it here."], "conventions": "Edges, levels and orbitals count from each functional's own valence edge of Si₀.₅Ge₀.₅, where that layer comes nearest to the bare defect. A built-in field makes that edge vary with depth, which moves any energy that changes the charge. A binding energy is what it takes to remove the passivant, and a reaction energy is negative where passivation gives energy off. An energy at an edge or at mid-gap has the Fermi level there in Si₀.₅Ge₀.₅, and each defect in its lowest held charge. Atoms keep their numbers in the clean stack, added ones follow those, and z runs across the layers. Each near atom is at its periodic image nearest the defect, so a bond may cross the cell's edge. An IAO charge is an atom's charge in our DFT code's intrinsic atomic orbitals.", "band_edges_eV": {"HSE06": {"Si₀.₅Ge₀.₅": {"valence": 0.0, "conduction": 0.74}, "amorphous HfO₂": {"valence": -3.73, "conduction": 1.82}, "amorphous SiO₂": {"valence": -4.29, "conduction": 3.18}}, "HISS": {"Si₀.₅Ge₀.₅": {"valence": 0.0, "conduction": 0.98}, "amorphous HfO₂": {"valence": -4.19, "conduction": 2.17}, "amorphous SiO₂": {"valence": -4.85, "conduction": 3.7}}, "TASK": {"Si₀.₅Ge₀.₅": {"valence": 0.0, "conduction": 0.72}, "amorphous HfO₂": {"valence": -3.48, "conduction": 1.83}, "amorphous SiO₂": {"valence": -4.07, "conduction": 4.43}}, "r²SCAN": {"Si₀.₅Ge₀.₅": {"valence": 0.0, "conduction": 0.42}, "amorphous HfO₂": {"valence": -3.21, "conduction": 1.24}, "amorphous SiO₂": {"valence": -3.66, "conduction": 2.7}}, "G₀W₀ from HSE06, in the bulk crystal, on HSE06's scale, with no like correction to the defect's levels": {"known_error": "G₀W₀'s edges aren't shown to be better than the hybrids'. It has no vertex terms or vibrations, its gap of Si is 1.41 eV, or 26% over the 1.12 measured at room temperature, and a start from r²SCAN made seven crystals' gaps 6 to 15% narrower.", "Si₀.₅Ge₀.₅": {"valence": -0.55, "conduction": 0.43}}}, "binding_energy_eV": {"against a free OH radical": {"with both in charge 0": {"HSE06": 5.17, "HISS": 5.27, "r²SCAN": 5.26}, "at the valence edge": {"HSE06": 5.17, "HISS": 5.27, "r²SCAN": 5.26}, "at mid-gap": {"HSE06": 5.17, "HISS": 5.27, "r²SCAN": 5.26}, "at the conduction edge": {"HSE06": 4.94, "HISS": 5.12, "r²SCAN": 5.14}}}, "reaction_energy_at_mid-gap_eV": {"exchanging atoms with O₂ molecules and H₂ molecules": {"HSE06": -4.78, "HISS": -5.04, "r²SCAN": -4.81}, "from H₂O, giving off 1/2 H₂": {"HSE06": -2.17, "HISS": -2.28, "r²SCAN": -2.32}}, "effect on the gap of Si₀.₅Ge₀.₅": {"bare, it has a deep level in the gap; with the passivant, it is neutral across the gap": ["HSE06", "HISS", "r²SCAN"]}, "lowest_held_charges_as_the_Fermi_level_rises_through_that_gap": {"bare": {"HSE06": ["0", "−1"], "HISS": ["0", "−1"], "TASK": ["0", "−1"], "r²SCAN": ["0", "−1"]}, "passivated": {"HSE06": ["0"], "HISS": ["0"], "r²SCAN": ["0"]}}, "charge_transition_levels_eV": {"bare": {"+1/0": {"HSE06": -0.17, "HISS": -0.09, "TASK": -0.56, "r²SCAN": -0.39}, "0/−1": {"HSE06": 0.51, "HISS": 0.84, "TASK": 0.29, "r²SCAN": 0.31}}, "passivated": "No deep level was found."}, "agreement_of_the_functionals": {"spread_of_the_binding_energy_at_mid-gap": "0.10 eV, or 2% of HSE06's binding energy", "all_give_the_reaction_with_the_elements_one_sign": true, "all_give_one_effect_on_the_gap": true}, "bare_at_mid-gap_in_HSE06": [{"charge": "0", "net_spin_moment_mu_B": 1, "atoms": [{"atom": "Si4", "bonds_angstrom": {"O110": 1.639, "Si10": 2.334, "Ge15": 2.376}, "bond_angles_degrees": [102.1, 103.4, 112.8], "iao_charge": 0.55, "iao_charge_in_the_clean_stack": 0.72}], "largest_move_of_a_host_atom_angstrom": {"within 5 Å": 0.03, "beyond": 0.01}, "hirshfeld_spins": {"Si4": 0.58}, "hyperfine_couplings_MHz": [{"atom": "Si4", "isotope": "Si-29", "isotropic": -466.3, "principal_values": [-593.5, -404.2, -401.1]}, {"atom": "Si10", "isotope": "Si-29", "isotropic": -42.8, "principal_values": [-62.0, -34.0, -32.4]}, {"atom": "O110", "isotope": "O-17", "isotropic": -28.3, "principal_values": [-44.9, -20.4, -19.6]}, {"atom": "Ge15", "isotope": "Ge-73", "isotropic": -19.1, "principal_values": [-24.7, -16.7, -16.0]}], "localised_orbitals": [{"eV": -0.63, "spin": "up", "filling": 1.0, "share_on_the_near_atoms": 0.67, "largest_shares": {"Si4": 0.35, "Si10": 0.07, "Ge15": 0.06}}, {"eV": 1.04, "spin": "down", "filling": 0.0, "share_on_the_near_atoms": 0.66, "largest_shares": {"Si4": 0.36, "Si10": 0.07, "Ge15": 0.06}}], "included_correction_for_periodic_images_eV": 0.0}], "passivated_in_HSE06": [{"charge": "0", "net_spin_moment_mu_B": 0, "atoms": [{"atom": "O290", "bonds_angstrom": {"H291": 0.963, "Si4": 1.634}, "bond_angles_degrees": [116.6], "iao_charge": -0.83}, {"atom": "H291", "bonds_angstrom": {"O290": 0.963}, "iao_charge": 0.4}, {"atom": "Si4", "bonds_angstrom": {"O110": 1.623, "O290": 1.634, "Si10": 2.333, "Ge15": 2.37}, "bond_angles_degrees": [102.8, 104.2, 107.0, 112.5, 112.6, 116.2], "iao_charge": 1.12, "iao_charge_in_the_clean_stack": 0.72}], "new_bonds_angstrom": {"Si4–O290": 1.63, "O290–H291": 0.96}, "largest_move_of_a_host_atom_angstrom": {"within 5 Å": 0.07, "beyond": 0.02}, "included_correction_for_periodic_images_eV": 0.0, "near_atoms_angstrom": {"O290": [-0.04, 0.0, -0.49], "H291": [0.73, 0.57, -0.4], "Si4": [-0.69, -0.56, 0.9], "O110": [-1.82, -1.66, 0.48], "Ge15": [0.85, -1.79, 2.21], "Si10": [-1.91, 0.98, 2.16], "O115": [2.26, 2.04, -0.37], "O152": [0.41, 2.87, -1.94], "Si185": [2.01, 2.54, -1.88], "Si5": [2.73, 2.69, 1.09], "O199": [2.48, 1.36, -2.88], "Si7": [2.47, -3.03, 1.01], "O155": [-2.39, -1.98, -2.6], "O108": [3.57, -1.87, 0.73], "Si3": [-2.76, -2.93, 0.89], "Si1": [-3.14, 2.62, 0.93], "Si18": [-0.49, 2.27, 3.57], "Ge23": [2.27, -0.4, 3.6], "Si14": [3.73, 0.93, 2.22], "Ge19": [-3.2, -0.48, 3.55], "Ge20": [-0.43, -3.17, 3.7]}}], "hydrogen's_vibrations_in_r²SCAN": {"charge": "0", "stretches_with_only_that_bond's_atoms_moving_per_cm": [{"bond": "O290–H291", "length_angstrom": 0.966, "with_H": {"harmonic": 3712, "anharmonic_fundamental": 3509}, "with_D": {"harmonic": 2702, "anharmonic_fundamental": 2595}}]}, "run_times": ["r²SCAN relaxation in our DFT code, 4 runs (288 to 289 atoms): 192 to 711 s each on 16 vCPUs (AMD EPYC, Intel Xeon).", "search of the defect's forms with the learned potential PET-MAD, 3 runs (288 to 290 atoms): 231 to 520 s each on 16 vCPUs (AMD EPYC).", "r²SCAN single point with a search for lower states in our DFT code, 4 runs (288 to 289 atoms): 332 to 680 s each on 32 vCPUs (AMD EPYC, Intel Xeon).", "r²SCAN rough single points on the proposed forms in our DFT code, 4 runs (288 to 290 atoms): 77 to 349 s each on 16 vCPUs (AMD EPYC 9755, Intel Xeon, Intel Xeon 6975P-C).", "r²SCAN relaxation in our DFT code (288 atoms): 254 s on 32 vCPUs (AMD EPYC).", "HSE06 relaxation in our DFT code, 4 runs (288 to 289 atoms): 27 to 48 s each on one H200.", "HSE06 single point with a search for lower states in our DFT code, 4 runs (288 to 289 atoms): 78 to 83 s each on one H200.", "HISS single point with a search for lower states in our DFT code, 4 runs (288 to 289 atoms): 95 to 116 s each on one H200.", "TASK single point with a search for lower states in our DFT code, 4 runs (288 to 289 atoms): 223 to 632 s each on 32 vCPUs (AMD EPYC).", "r²SCAN relaxation in our DFT code, 5 runs (290 atoms): 16 to 24 s each on one H100.", "relaxations with a learned potential, and not DFT, 2 runs (290 atoms): 8 to 23 s each on one shared H100.", "r²SCAN single point with a search for lower states in our DFT code (290 atoms): 23 s on one H100.", "HSE06 relaxation in our DFT code (290 atoms): 25 s on one H100.", "HSE06 single point with a search for lower states in our DFT code (290 atoms): 86 s on one H100.", "HISS single point with a search for lower states in our DFT code (290 atoms): 122 s on one H100.", "r²SCAN displacements of hydrogen in our DFT code (290 atoms): 915 s on 16 vCPUs (Intel Xeon 6975P-C)."]}